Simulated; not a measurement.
{"formula": "Sc3Mg2Ru", "space_group": "P4/mmm", "property": "orbital make-up of the electronic states", "method": {"name": "r²SCAN, with Löwdin's projections of the states", "program": "our DFT code", "known_error": "In our tests on 61 crystals, our DFT code and VASP agreed within 0.05 eV on a centre and 1 point on a share nine times in ten, but another choice of orbitals often changes a share by 10 to 60% of itself, and typically moves a centre by 0.1 eV, or by 0.3 for an early metal's d and 0.7 for a metal's p."}, "notes": ["Our DFT code projects the states on free atoms' orbitals, made orthogonal by Löwdin's method, and our own script averages over energy, so counts and shares are approximate.", "A shell's centre is the mean energy of the middle 80% of its filled states, over all its element's atoms, and its marks are the means around their 10% and 90% points. Its count includes its share of the bonds, so a formally empty shell has one too.", "Energies are from the Fermi level, and states are counted down to −12 eV, or −17 for Sc 3d. A shell may have gaps between its marks, so its centre is a mean and needn't be a level. Weight in a distant band can pull a mark far out, and the centre too.", "Densities of states are of both spins, and are converged to about 5%, except beside narrow peaks and in dips. Those at the Fermi level are averaged over about 0.1 eV, so beside a steep edge they take in its tail.", "The rest of the states lies in shells that aren't named, such as most elements' outer s, or in no orbital, as between the atoms. Most metals' empty p shells aren't projected on, so their neighbours' counts and shares take in part of that weight.", "The d shell of Sc is wide enough to take in part of the neighbours' states, so its weight in the filled states and at the Fermi level can be too high."], "values": {"filled_shells": {"Sc 3d": {"electrons_per_atom": 2.0, "centre_eV": -1.46, "lower_mark_eV": -3.1, "upper_mark_eV": -0.3}, "Ru 4d": {"electrons_per_atom": 7.5, "centre_eV": -2.22, "lower_mark_eV": -3.3, "upper_mark_eV": -1.2}}, "states_at_the_fermi_level_per_eV_per_atom": 0.4, "mean_states_per_eV_per_atom_in_ranges_from_the_fermi_level": {"−1.5 to 0 eV": 0.72, "−0.3 to 0 eV": 0.61, "0 to 0.3 eV": 0.55, "0 to 1.5 eV": 0.89}, "shares_at_the_fermi_level_percent": {"Sc 3d": 67, "Ru 4d": 4, "the rest": 29}, "states_at_the_fermi_level_per_eV_per_atom_of_its_element": {"Sc 3d": 0.54, "Ru 4d": 0.097}}, "structure": {"cell": {"a": 3.253, "c": 12.044}, "sites": [["Sc", "1a", 0, 0, 0], ["Sc", "2g", 0, 0, 0.3745], ["Mg", "2h", 0.5, 0.5, 0.1821], ["Ru", "1d", 0.5, 0.5, 0.5]], "relaxed_in": "r²SCAN", "starting_structure": "a calculated one from the Alexandria database"}, "ground_state": {"method": "r²SCAN", "program": "our DFT code", "energy_above_hull_meV_per_atom": 0, "magnetic_order": "none"}, "notes_on_the_results": {"notes": ["Within 1.5 eV of the Fermi level the density of states, per eV and atom and averaged over about 0.1 eV, is highest (1.61) at +1.40 eV. Within 1.5 eV of the Fermi level it is lowest (0.40) at +0.05 eV."]}, "run_times": {"this_property": ["Our DFT code, r²SCAN single point with density of states (6 atoms, 363 k-points, 2,400-point k-mesh for the density of states): 27 s on 4 vCPUs (AMD EPYC)."]}}